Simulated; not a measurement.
{"formula": "MnZr(AsO4)2", "space_group": "I-4m2", "property": "effective masses", "method": {"name": "r²SCAN+U without spin–orbit coupling or phonons, as the bare bands' conductivity masses, averaged over each edge's carriers at 300 K", "program": "The DFT code and BoltzTraP2 26.3.1"}, "notes": ["A carrier's mass is the harmonic mean over directions.", "The distance to the next band is the least at one k-point, among the states within 0.1 eV of the edge.", "The masses are averaged over magnetic domains.", "The moments are held in their order, which a real crystal may have lost at 300 K. Another order, even of nearly the same energy, can halve or double a heavy mass.", "These masses can depend strongly on the U, and with the same U two codes differed by a quarter in one of our tests. Real carriers in such a crystal may hop as small polarons, which are left out.", "The remaining notes are on the crystal's structure and ground state.", "In our tests on oxides of divalent Mn or Ni, the gap in r²SCAN with a U was mostly too narrow, by up to 1.8 eV.", "r²SCAN+U can choose the wrong magnetic order, or give one to a crystal that really has none."], "caution": "Some of these results are doubtful; see the notes after them.", "structure": {"cell": {"a": 6.79, "c": 6.148}, "sites": [["Mn", "2a", 0, 0, 0], ["Zr", "2c", 0, 0.5, 0.25], ["As", "2b", 0, 0, 0.5], ["As", "2d", 0, 0.5, 0.75], ["O", "8i", 0.191, 0, 0.6742], ["O", "8i", 0.3173, 0, 0.0628]], "relaxed_in": "r²SCAN+U (U = 1.7 eV on Mn)", "starting_structure": "a calculated one from the Alexandria database"}, "values": {"electron_mass_mₑ": 0.51, "electron_masses_by_direction_mₑ": {"in the ab plane": 0.52, "along c": 0.49}, "electron_density_of_states_mass_mₑ": 0.5, "effective_density_of_conduction_states_at_300_K_per_cm3": 8.8e+18, "distance_to_the_next_conduction_band_of_its_spin_eV": 0.4, "hole_mass_mₑ": 7.8, "hole_masses_by_direction_mₑ": {"in the ab plane": 6.3, "along c": 15}, "hole_density_of_states_mass_mₑ": 7.5, "effective_density_of_valence_states_at_300_K_per_cm3": 5.1e+20, "distance_to_the_next_valence_band_of_its_spin_eV": 0.54}, "ground_state": {"method": "r²SCAN+U", "program": "dft", "energy_above_hull_meV_per_atom": 0, "magnetic_order": "antiferromagnetic"}, "notes_on_the_results": {"notes": ["The magnetic cell is twice as large as the crystal's primitive cell. That folds the bands, so the next band can be the same one, brought from another wavevector."], "on_the_method": {"known_error": "We have no test on magnets or on bands as narrow as its holes', whose masses depend strongly on the functional and the U, and whose real carriers often hop as small polarons."}}, "run_times": {"this_property": ["r²SCAN+U single point with band energies, 6 runs (24 atoms, 128 k-points, spin-polarised): from 26 s (bands at 4 k-points) to 4.2 min (bands at 320 k-points) on 16 vCPUs (AMD EPYC), summing to 10 min.", "BoltzTraP2, band interpolation and Boltzmann transport (24 atoms, 6 bands, 328 irreducible k-points): 7 s on 4 vCPUs (AMD EPYC).", "Together these used 2.7 vCPU-hours."]}}